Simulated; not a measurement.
{"formula": "MoMn3N", "space_group": "Pm-3m", "property": "electric field gradients and quadrupole couplings", "method": {"name": "r²SCAN", "program": "dft", "known_error": "In our tests on 74 crystals, none a known magnet or with a U, 83 quadrupole couplings lay typically 10% from the measured ones, but small ones can be far off, and in four salts with nearly degenerate d orbitals Fe's Mössbauer splittings were mostly 1.6 to 3 times too large."}, "notes": ["The gradients are for atoms at rest. Vzz is the tensor's principal value of largest size. A coupling is the size of eQVzz/h, for the isotope's tabulated quadrupole moment Q (Stone, IAEA, INDC(NDS)-0833, 2021).", "The remaining notes are on the crystal's structure and ground state.", "r²SCAN can give a metal moments that are too large, or that the real one lacks, and can choose the wrong order."], "caution": "Some of these results are doubtful; see the notes after them.", "structure": {"cell": {"a": 3.924}, "sites": [["Mo", "1a", 0, 0, 0], ["Mn", "3c", 0, 0.5, 0.5], ["N", "1b", 0.5, 0.5, 0.5]], "relaxed_in": "r²SCAN", "starting_structure": "a calculated one from the Alexandria database"}, "values": {"sites": {"Mo": {"Vzz_1e21_V_per_m2": 1.5, "asymmetry": 0.0, "isotope": "95Mo", "quadrupole_coupling_size_MHz": 0.8, "highest_NQR_line_MHz": 0.24}, "Mn": {"Vzz_1e21_V_per_m2": -3.13, "asymmetry": 0.0, "Vzz_axis": "along ⟨100⟩ (towards a neighbouring N)", "isotope": "55Mn", "quadrupole_coupling_size_MHz": 25.0, "highest_NQR_line_MHz": 7.5}, "N": {"Vzz_1e21_V_per_m2": -0.4, "asymmetry": 0.0, "isotope": "14N", "quadrupole_coupling_size_MHz": 0.198, "highest_NQR_line_MHz": 0.149}}}, "ground_state": {"method": "r²SCAN", "program": "dft", "energy_above_hull_meV_per_atom": 196, "magnetic_order": "antiferromagnetic", "kind_of_order_is_decided_in_this_method": false}, "notes_on_the_results": {"notes": ["Among the atoms of Mn, Vzz lies along 3 different directions.", "By Löwdin's projections, Mn's d orbitals hold 5.61 electrons, and dxy + dx²−y² − (dxz + dyz)/2 − dz² is +0.18, with z along the axis of Vzz. These counts move charge from anions to cations, so they compare only between sites with like neighbours, and to about 0.03 electron. A positive imbalance makes Vzz more positive, but uneven p orbitals, which aren't counted, often outweigh it.", "At Mo and N, a coarser mesh of k-points may change the gradient by up to a quarter, or by 0.04 × 10²¹ V/m² where it is small.", "The gradients are those of the magnetic state, whose order, uneven filling of the orbitals or slight distortion can give a site a gradient or an asymmetry that the structure's symmetry forbids. Where it makes a site's atoms differ, the largest is given. Vzz runs from −3.13 to −2.01 at Mn. An NQR line leaves out the hyperfine field of that order, which would split it.", "The remaining notes are on the crystal's structure and ground state.", "The magnetic order is undecided, since the lowest states are too close to rank with confidence.", "In its magnetic order, a distortion strains the crystal by up to 1.0% and shifts atoms by up to 0.02 Å, which is averaged out in the structure that is given."]}, "run_times": {"this_property": ["r²SCAN single point with electric field gradients, 2 runs (10 atoms, spin-polarised): 53 s (1,536 k-points) and 91 s (3,150 k-points) on 16 vCPUs (Intel Xeon).", "r²SCAN single point (10 atoms, 810 k-points, spin-polarised): 39 s on 16 vCPUs (Intel Xeon).", "Together these used 49 vCPU-minutes."]}}